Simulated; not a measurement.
{"formula": "NaOCN", "space_group": "R3m", "property": "relaxed structure and formation energy", "method": {"name": "r²SCAN", "program": "dft", "known_error": "On compounds other than oxides and halides in our tests, it missed measured formation enthalpies by 0.06 eV per atom and volumes by 1.6% on average. Its competing phases and elements may have used any of our builds. Put on one zero, their energies agreed within 0.13 meV per atom in nine of ten, but about one magnetic run in fifty ended in another state."}, "notes": ["A learned potential took the relaxation's first steps, and DFT finished it. No distortion of lower symmetry was looked for, except any that an order of spins or orbitals brings, so the crystal may be unstable against one.", "The hull is built from a list of measured and predicted phases of these elements, in the same method. Most of those were relaxed by a learned potential and then loosely by DFT, which in a few left the potential's cell as it was.", "The formation energy is relative to bcc Na, graphite, O₂ molecules and N₂ molecules.", "A real form can lie above another if it is made at high pressure or temperature. DFT can also misrank two forms, as r²SCAN puts rutile above anatase, and hcp Co above bcc.", "The gap in r²SCAN is typically 20 to 30% too narrow, by our tests."], "caution": "Some of these results are doubtful; see the notes after them.", "structure": {"cell": {"a": 3.581, "c": 15.058}, "sites": [["Na", "3a", 0, 0, 0], ["C", "3a", 0, 0, 0.4961], ["O", "3a", 0, 0, 0.577], ["N", "3a", 0, 0, 0.4176]], "relaxed_in": "r²SCAN", "before_relaxation": {"source": "a calculated one from the Materials Project", "space_group": "R3m", "cell": {"a": 3.673, "c": 15.195}, "sites": [["Na", "3a", 0, 0, 0], ["C", "3a", 0, 0, 0.4955], ["O", "3a", 0, 0, 0.5765], ["N", "3a", 0, 0, 0.417]]}}, "values": {"formation_energy_eV_per_atom": -1.04, "energy_above_hull_meV_per_atom": 79, "cohesive_energy_eV_per_atom": 5.12, "band_gap_eV": 4.99, "gap_is_direct": false, "least_direct_gap_eV": 5.16, "density_g_per_cm3": 1.94, "volume_Å3_per_atom": 13.93, "magnetic_order": "none", "dimensions_of_bonding": 3, "is_polar": true, "nearest_neighbours_Å": {"C–N": 1.18, "C–O": 1.22, "Na–N": 2.43}, "neighbours": {"Na": "3 N at 2.43 Å and 3 O at 2.47 Å [NaN₃O₃ octahedron, angles 86 to 95°]", "C": "1 N at 1.18 Å and 1 O at 1.22 Å (N–C–O 180°)", "O": "1 C at 1.22 Å and 3 Na at 2.47 Å", "N": "1 C at 1.18 Å and 3 Na at 2.43 Å"}, "shortest_distances_of_other_pairs_Å": {"Na–Na": 3.58}, "lowest_mixture_of_other_formulas": [{"formula": "Na2CO3", "space_group": "P2_1/c", "share_of_atoms": 0.5, "formation_energy_eV_per_atom": -1.877, "structure_is_by_analogy": true}, {"formula": "Na2CN2", "space_group": "C2/m", "share_of_atoms": 0.208, "formation_energy_eV_per_atom": -0.58, "structure_is_from": "the Materials Project"}, {"formula": "N2", "space_group": "Pa-3", "share_of_atoms": 0.167, "formation_energy_eV_per_atom": -0.016, "structure_is_from": "the Materials Project"}, {"formula": "C", "share_of_atoms": 0.125}], "energy_above_that_mixture_meV_per_atom": 22}, "measured": ["The measured refractive index is 1.629, for light polarised along c, by grain immersion in white light, on a powder (Swanson et al., NBS Monograph 25, Section 2, 1963).", "The measured refractive index is 1.39, for light polarised in the basal plane, by grain immersion in white light, on a powder (Swanson et al., NBS Monograph 25, Section 2, 1963).", "Measured: density 1.937 g/cm³ (F5_1 type).", "Measured: formation enthalpy -405 kJ/mol (298.15 K, critically evaluated thermochemical data).", "Measured: formation enthalpy -405 kJ/mol, or -1.05 eV/atom (298.15 K, critically evaluated thermochemical data).", "Measured: volume 13.93 Å³/atom (diffraction)."], "notes_on_the_results": {"notes": ["In a separate calculation of its elastic constants at 0 K, a strain lowered the structure's energy, so it came out mechanically unstable. These values are for it undistorted.", "Through its 3 O and 3 N, Na shares edges with 6 Na. That count leaves out C.", "The crystal lies 79 meV per atom above another structure of this formula, one from our own calculations in space group R-3c. That structure has a formation energy of −1.119 eV per atom and 10.7 Å³ per atom, and is listed with 24 atoms in its primitive cell. On its own mesh of k-points, that structure's gap is 5.2 eV in r²SCAN.", "The relaxed crystal is itself among the listed phases, one from the Materials Project, and the Materials Project or the COD lists a sample in its space group.", "No moments survive from a start with parallel spins.", "The band gap is indirect, from the zone-boundary point k = (0, 0, 1.5) to Γ. The least direct gap lies at Γ. Here k is in the reciprocal axes of the conventional cell."]}, "run_times": {"relaxation_and_ground_state": ["r²SCAN single point, 2 runs (4 atoms): 4 s (196 k-points, spin-polarised) and 6 s (864 k-points) on 4 vCPUs (Intel Xeon 6975P-C).", "r²SCAN relaxation (4 atoms, 196 k-points, 5 steps): 5 s on 4 vCPUs (Intel Xeon 6975P-C).", "r²SCAN single point with band energies, 2 runs (4 atoms, 196 k-points): 3 s (bands at 12 k-points) and 11 s (bands at 151 k-points) on 4 vCPUs (Intel Xeon).", "Together these used 1.9 vCPU-minutes."]}}